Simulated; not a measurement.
{"fragment": "Ni(acac)", "formula": "NiC5H7O2", "abbreviations": {"acac": "acetylacetonate, C5H7O2"}, "face": "Ni(111)", "about": "Part of a network of reactions for the thermal atomic layer deposition of Ni on itself. The slab was cut from the crystal at rev-vdW-DF2's lattice (a = 3.497 Å), and is 6.1 Å thick, with its lowest 50% of atoms held. It's a magnet in rev-vdW-DF2, with up to 0.7 μB on an atom, and the learned potentials that proposed its structures take no spin. In rev-vdW-DF2's tests of this slab with Cl, CO and an adatom, a finer k-mesh than the energies' moved an energy of adsorption by up to 0.01 eV (0.8%), a wider cell (where the site was the same) by 0.007 eV (0.4%), and more held layers by 0.01 eV (0.6%), where the percentages are of those energies' mean size. r²SCAN+rVV10 makes the clean slab a stronger magnet than rev-vdW-DF2 does (0.81 μB an atom against 0.65), and can stand apart on it: counted from CH₄ and H₂, it puts a C atom 0.48 eV higher, against at most 0.13 on the pure metals without spin.", "method": "Plane-wave PAW DFT. rev-vdW-DF2 made the structures and vibrations, from starts that learned potentials proposed, and r²SCAN+rVV10, optB88-vdW and RPBE are single points on those structures. optB88-vdW is close kin to rev-vdW-DF2, so their agreement shows little, and RPBE has no dispersion, so it binds large fragments too weakly. A star marks what is adsorbed. Each fragment is alone in its cell on a clean face, where a film that grows is crowded and rough. Energies are electronic, with no zero-point energy unless they say so. The slab is Ni64, with its lowest 32 atoms held, in a cell of 0.85 nm² by 25 Å, with a dipole correction. Its k-mesh is 2×2 shifted for structures and 3×3 shifted for energies, which are extrapolated from a Gaussian smearing of 0.2 eV. Each energy had a search for lower electronic states. rev-vdW-DF2's also tested for a magnet, and the other methods have spin only where it found one. Free molecules and solids were relaxed in rev-vdW-DF2 too, in cells and meshes of their own, and each method has one cutoff for them and the slab. Atoms count as bonded within 1.22 times the sum of their covalent radii plus 0.1 Å, and hollows of different stacking aren't told apart. Wavenumbers are with the slab held still, so by the reduced mass the stretch of a bond to one of its atoms is too low, by up to about half where that atom is much the lighter.", "search": "The learned potential PET-MAD relaxed 112 starts, which were made by docking it at random sites. It then tried 96 changes to the lowest. Another learned potential relaxed 144 more starts. DFT relaxed 5 of the proposed structures.", "known_errors": ["Against 9 binding energies of H, O and small molecules on Ru, Rh and Ir, derived from measurements, the mean absolute error was 0.33 eV (29% of the mean size) in rev-vdW-DF2, 0.49 (43%) in r²SCAN+rVV10, 0.33 (29%) in optB88-vdW and 0.29 (25%) in RPBE. In rev-vdW-DF2, all of them were too strong. RPBE's error is mostly that of NH₃ and two alkanes, which it binds too weakly or not at all. In rev-vdW-DF2, 7 differences between them of over 0.2 eV (0.61 on average) were 25% off, and 100% had the right sign. So rev-vdW-DF2 missed our pass mark (0.2 eV and 25%, with differences under 50% off and 85% right in sign). Trends between faces are barely tested. No measured case had a halogen, a precursor or a large ligand, or was on Mo or a compound.", "In all 26 whole reactions that were checked against tabulated enthalpies (of metal halides, carbonyls and RuO₄), all four methods put the way from the gaseous precursor to the film too far uphill, by a mean 1.6 to 1.9 eV a molecule (47% to 57% of the mean size). Their spread doesn't show this error, and how it's shared among the steps is unknown.", "A random 75 early fragments were searched again, about three times as hard and from another seed. In rev-vdW-DF2 that found a state over 0.1 eV lower (3% of a mean formation energy) in 6 of them, by at most 0.8 eV. The larger ones among them had had about 50 to 65 starts on PET-MAD, where later ones have 112."], "first_starts_that_became_something_else_on_PET-MAD": {"Ni(CH3C(O)CC(CH3)O)* + H*": 12, "NiH(CH3C(O)CC(CH3)O)*": 3, "Ni(CH3C(O)CHC(CH2)O)* + H*": 1}, "formation_energy_eV": {"reaction": "Ni(solid) + 5 CH4(g) + 2 H2O(g) → Ni(acac)* + 8.5 H2(g)", "rev-vdW-DF2": 5.05, "r²SCAN+rVV10": 5.33, "optB88-vdW": 4.74, "RPBE": 6.61, "range": "1.87 eV, 34% of their mean size (0.59 eV without RPBE)", "signs": "agree"}, "in_rev-vdW-DF2": {"bonded": "Ni to 3 Ni; O to 1 Ni", "bonds_to_the_slab_Å": {"Ni1–Ni(s)": [2.3, 2.31, 2.51], "O7–Ni(s)": [2.03]}, "own_bonds_Å": {"C2–C6": 1.5, "Ni1–O7": 1.96, "C6–O7": 1.3, "C6–C8": 1.4, "C8–C10": 1.41, "C10–C11": 1.51, "Ni1–O15": 1.88, "C10–O15": 1.28}, "bader_charge_e": -0.07, "bader_charges_e": {"Ni1": 0.54, "C2": 0.01, "C6": 0.69, "O7": -1.12, "C8": -0.04, "C10": 0.77, "C11": 0.02, "O15": -1.11}, "work_function_eV": {"clean": 5.33, "with_it": 4.02}, "d_band_centre_of_the_bonded_atoms_when_clean_eV": -1.46, "moment_of_the_cell_μB": {"clean": 41.45, "with_it": 42.36}, "largest_move_of_a_slab_atom_Å": 0.18, "wavenumbers_cm-1": "43 49 59 81 86 100 131 139 156 176 196 227 262 302 416 444 527 580 637 664 776 925 934 999 1004 1011 1014 1184 1256 1338 1346 1357 1404 1415 1421 1427 1494 1524 2903 2947 2958 3012 3041 3051 3111", "poses_and_their_eV_above_it_on_the_structures_mesh": [["Ni to 3 Ni; O to 1 Ni", 0.0], ["Ni to 3 Ni; C to 1 Ni (×2); O to 1 Ni", 0.04], ["Ni to 3 Ni; C to 1 Ni", 0.05], ["Ni to 3 Ni; C to 1 Ni (×2); O to 1 Ni (×2); C to 2 Ni", 0.11]], "structure_Å": "Ni1 0.00 0.00 1.83; C2 3.50 -1.93 3.33; H3 3.38 -2.90 2.81; H4 4.25 -1.37 2.75; H5 3.87 -2.10 4.34; C6 2.20 -1.19 3.31; O7 1.68 -0.97 2.14; C8 1.60 -0.76 4.49; H9 2.12 -1.00 5.42; C10 0.39 -0.05 4.61; C11 -0.11 0.35 5.98; H12 -0.18 1.44 6.03; H13 -1.12 -0.05 6.13; H14 0.55 -0.01 6.78; O15 -0.37 0.32 3.64; Ni(s) -1.55 0.88 0.06; Ni(s) -0.37 -1.29 -0.05; Ni(s) 0.92 0.95 -0.05; Ni(s) 2.14 -1.25 0.18"}, "run_times": ["a search for a fragment's poses with the learned potential PET-MAD (79 atoms): 587 s on 16 vCPUs (AMD EPYC).", "relaxations with a learned potential, and not DFT (79 atoms): 21 s on one shared H100.", "rev-vdW-DF2 relaxation of a slab, 6 runs (64 to 79 atoms): 78 to 1,073 s each on 16 vCPUs (AMD EPYC, Intel Xeon).", "rev-vdW-DF2 single point on a slab, with a search for lower electronic states, 4 runs (64 to 79 atoms): 123 to 237 s each on 16 vCPUs (AMD EPYC).", "r²SCAN+rVV10 single point on a slab, with a search for lower electronic states, 2 runs (64 to 79 atoms): 532 to 859 s each on 16 vCPUs (AMD EPYC).", "optB88-vdW single point on a slab, with a search for lower electronic states, 2 runs (64 to 79 atoms): 463 to 673 s each on 16 vCPUs (Intel Xeon).", "RPBE single point on a slab, with a search for lower electronic states, 2 runs (64 to 79 atoms): 163 to 187 s each on 16 vCPUs (AMD EPYC, Intel Xeon).", "rev-vdW-DF2 force constants of an adsorbate by finite differences in the DFT code, 3 runs (79 atoms): 676 to 1,289 s each on 16 vCPUs (AMD EPYC, Intel Xeon)."]}